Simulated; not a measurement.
{"formula": "LaBiS3", "space_group": "P2_1/m", "property": "refractive index and optical absorption", "method": {"name": "r²SCAN+rVV10 by independent particles, moved to HSE06's gap, without excitons, local fields, phonons or spin–orbit coupling", "program": "dft", "known_error": "In our tests on 54 crystals with direct gaps over 1.2 eV, it missed the refractive index measured below the gap by 3% on average, while Abbe numbers were about a quarter too high, and absorption near the edge was often only half the measured."}, "notes": ["If p, d or f levels of Bi form a band edge, spin–orbit coupling mixes them, which can brighten a weak or forbidden transition, though not one that parity forbids, and can shrink the spread between polarisations. r²SCAN+rVV10 misplaces the f levels of La, so the transitions from or to them are unreliable.", "The onsets share the error of HSE06's gap. In our tests on 56 compounds of Tl, Pb or Bi, HSE06 without spin–orbit coupling missed the measured gap by 0.5 eV on average, and was usually too wide.", "Coordinates of k are in the reciprocal axes of the conventional cell.", "The remaining notes are on the crystal's structure and ground state.", "Without spin–orbit coupling, the gap in r²SCAN+rVV10 of a compound of Pb, Bi or Po can be far wider than the real one, as it is in PbTe and Bi₂Te₃.", "With spin–orbit coupling a gap in r²SCAN+rVV10 is usually too narrow, so it needn't be nearer the real one than the gap without."], "caution": "Some of these results are doubtful; see the notes after them.", "structure": {"cell": {"a": 11.277, "b": 4.037, "c": 22.268, "beta": 102.66}, "sites": [["La", "2e", 0.0904, 0.25, 0.3647], ["La", "2e", 0.1973, 0.25, 0.036], ["La", "2e", 0.3106, 0.25, 0.233], ["La", "2e", 0.6901, 0.25, 0.2635], ["Bi", "2e", 0.0288, 0.25, 0.851], ["Bi", "2e", 0.1738, 0.25, 0.5558], ["Bi", "2e", 0.4444, 0.25, 0.9163], ["Bi", "2e", 0.5339, 0.25, 0.5877], ["S", "2e", 0.0433, 0.25, 0.2305], ["S", "2e", 0.1225, 0.25, 0.6689], ["S", "2e", 0.2534, 0.25, 0.8184], ["S", "2e", 0.3611, 0.25, 0.4625], ["S", "2e", 0.4574, 0.25, 0.1361], ["S", "2e", 0.4967, 0.25, 0.7261], ["S", "2e", 0.6535, 0.25, 0.0096], ["S", "2e", 0.6645, 0.25, 0.3962], ["S", "2e", 0.7509, 0.25, 0.6753], ["S", "2e", 0.7911, 0.25, 0.8633], ["S", "2e", 0.9131, 0.25, 0.5414], ["S", "2e", 0.9481, 0.25, 0.0518]], "relaxed_in": "r²SCAN+rVV10", "starting_structure": "a guess, made by putting other elements into another crystal's structure, and relaxing or resizing it with learned potentials"}, "values": {"refractive_index_at_long_wavelengths": 3.05, "electronic_permittivity": 9.27, "refractive_index_at_589_nm": 3.48, "refractive_index_at_589_nm_by_polarisation": {"along b": 3.43, "at 35° from a": 3.45, "at 47° from c": 3.56}, "birefringence_at_long_wavelengths": 0.043, "birefringence_at_589_nm": 0.123, "abbe_number": null, "onset_of_direct_absorption_at_1_per_μm_eV": 2.27, "onset_above_band_gap_eV": 0.39, "onset_of_direct_absorption_at_10_per_μm_eV": 2.76, "direct_absorption_at_589_nm_per_μm": 0.12, "efficiency_of_an_ideal_solar_cell_0.5_μm_thick_by_direct_absorption_percent": 14.5}, "ground_state": {"method": "r²SCAN+rVV10", "program": "dft", "energy_above_hull_meV_per_atom": 0, "magnetic_order": "none"}, "notes_on_the_results": {"notes": ["Every transition is moved up by 0.40 eV, which makes the least direct gap 1.97 eV, as in HSE06. The band gap in HSE06 is 1.88 eV, and without phonons nothing is absorbed between the two.", "The transition across r²SCAN+rVV10's least direct gap, at a point near k = (0.22, 0, −0.22), is forbidden or nearly so: its Kane energy 2|p|²/m is under 0.01 eV. The first transition at that point whose mean Kane energy is 1 eV or more lies 0.82 eV higher.", "Direct absorption that is under 1 per μm, but can still matter in a thick piece, begins at the least direct gap of 1.97 eV.", "Some polarisation reaches 1 per μm at 2.26 eV, and at 2.39 eV all of them do, a spread of 0.13 eV. The first polarisation lies at 24° from c and the last along b, 90° apart.", "Up to 9 eV, the mean ε₂, smoothed by 0.1 eV, has a peak of 15 at 4.6 eV.", "Light of 589 nm lies above the direct gap, so the index there is the real part of a complex one, which we haven't tested and which can change fast with the wavelength. The mean index rises by 0.4790 from 656 to 486 nm, for an Abbe number of 5.2, which doesn't count, since the crystal absorbs at or near those wavelengths.", "Sunlight (AM1.5G) offers 17.4 mA/cm² above the band gap of 1.88 eV, of which a film 500 nm thick on a mirror, with no reflection at its front, absorbs 10.0 by direct transitions. With only the radiative loss of a perfect absorber with that gap, a film's efficiency would be 14.5%.", "Spin–orbit coupling, which is left out, narrows the least direct gap by 0.47 eV, and may move the onsets by as much. The absorption at 589 nm could then be much stronger. A solar cell's efficiency could be far from this one.", "The remaining notes are on the crystal's structure and ground state.", "Learned potentials relaxed some other structures of this formula and put them higher, and DFT didn't calculate them, so one may still be lower.", "The ground state's band edges weren't searched for again with spin–orbit coupling, so its gap with that may be too wide."]}, "run_times": {"this_property": ["HSE06 single point with band energies (40 atoms, 6 k-points, bands at 10 k-points): 2.2 min on 32 vCPUs (Intel Xeon).", "r²SCAN+rVV10 single point with independent-particle optics (40 atoms, 21 k-points, 452 bands, k·p interpolation between the k-points): 50 s on 16 vCPUs (AMD EPYC).", "r²SCAN+rVV10 single point with independent-particle optics (40 atoms, 21 k-points, 1 k-point for the optics, 165 empty bands): 45 s on 16 vCPUs (AMD EPYC).", "Together these used 96 vCPU-minutes."]}}